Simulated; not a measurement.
{"formula": "Sr2Rh4Bi3", "space_group": "Cmce", "property": "plasma frequency and Fermi velocity", "method": {"name": "r²SCAN", "program": "The DFT code and BoltzTraP2 26.3.1", "known_error": "In our tests on 28 metals, its plasma frequencies missed the measured ones by 13% in the median and were mostly too high, most of all in the magnets Fe and FeSn, at 1.7 and 2.6 times the measured."}, "notes": ["BoltzTraP2 interpolated the bands from 1575 irreducible k-points. The sums over the Fermi surface are at 300 K, without spin–orbit coupling. The plasma frequency is Drude's, unscreened. All electrons are taken to have one mean free path λ, which isn't calculated. Correlations that make electrons heavier are left out."], "structure": {"cell": {"a": 6.412, "b": 16.563, "c": 7.533}, "sites": [["Sr", "8f", 0, 0.1, 0.4183], ["Rh", "8e", 0.25, 0.4259, 0.25], ["Rh", "8f", 0, 0.17, 0.0134], ["Bi", "4a", 0, 0, 0], ["Bi", "8e", 0.25, 0.262, 0.25]], "relaxed_in": "r²SCAN", "starting_structure": "a calculated one from the Alexandria database"}, "values": {"plasma_frequency_eV": 2.74, "rms_fermi_velocity_1e5_m_per_s": 3.13, "resistivity_times_mean_free_path_1e-16_ohm_m2": 22.3, "lowest_plasma_frequency_eV": 2.41, "highest_plasma_frequency_eV": 3.25, "resistivity_times_mean_free_path_along_best_axis_1e-16_ohm_m2": 16.1, "resistivity_times_mean_free_path_along_worst_axis_1e-16_ohm_m2": 27.9}, "ground_state": {"method": "r²SCAN", "program": "dft", "energy_above_hull_meV_per_atom": 78, "magnetic_order": "none"}, "notes_on_the_results": {"notes": ["The plasma frequency is 3.25 eV along b, 2.47 along c and 2.41 along a, with a root mean square of 2.74. On their own k-mesh, these sums have 0.65 states per eV and atom at the Fermi level.", "The resistivity times λ is 16.1 × 10⁻¹⁶ Ω m² along b, 27.3 along a and 27.9 along c, with a harmonic mean of 22.3."]}, "run_times": {"this_property": ["r²SCAN single point with band energies, 10 runs (18 atoms, 120 k-points): from 17 s (bands at 42 k-points) to 2.3 min (bands at 320 k-points) on 16 vCPUs, summing to 13 min.", "BoltzTraP2, band interpolation and Boltzmann transport, 5 runs (18 atoms, 7 bands): from 2 s (42 irreducible k-points) to 20 s (1,575 irreducible k-points) on 4 vCPUs (AMD EPYC), summing to 33 s.", "Together these used 3.5 vCPU-hours."]}}